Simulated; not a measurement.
{"formula": "K3PaTe8", "space_group": "I-42m", "property": "relaxed structure and formation energy", "method": {"name": "r²SCAN+rVV10", "program": "dft", "known_error": "On compounds of Pa to Cm in our tests, with or without rVV10, it missed over 50 measured formation enthalpies by 0.07 to 0.08 eV per atom and 147 volumes by 2.2% on average. Its competing phases and elements may have used any of our builds. Put on one zero, their energies agreed within 0.13 meV per atom in nine of ten, but about one magnetic run in fifty ended in another state."}, "notes": ["A learned potential took the relaxation's first steps, and DFT finished it. No distortion of lower symmetry was looked for, except any that an order of spins or orbitals brings, so the crystal may be unstable against one.", "The values with spin–orbit coupling rest on a further run, with no atom moved. All the others leave it out. With Pa to Cm we haven't tested the coupling's effect on the formation energy against measurement, and it can differ much between functionals and between programs.", "The hull is built from a list of measured and predicted phases of these elements, in the same method. Most of those were relaxed by a learned potential and then loosely by DFT, which in a few left the potential's cell as it was.", "In our tests the cohesive energies of Th to Cm missed by up to 1 eV per atom.", "A label such as K1 counts that element's sites, in the structure's order.", "The formation energy is relative to bcc K, tetragonal Pa and trigonal Te.", "Our list of phases has no other structure of this formula, so none was compared.", "Few compounds of Pa have been made, so a missing competing phase is likelier than usual.", "Protactinium has no stable isotope, so this crystal is radioactive.", "Without spin–orbit coupling, a narrow gap in r²SCAN+rVV10 of a compound of Sb, Te, Hg or Tl can be too wide as well as too narrow.", "With spin–orbit coupling a gap in r²SCAN+rVV10 is usually too narrow, so it needn't be nearer the real one than the gap without."], "values": {"formation_energy_eV_per_atom": -0.793, "energy_above_hull_meV_per_atom": 61, "cohesive_energy_eV_per_atom": 3.26, "band_gap_eV": 0.93, "gap_is_direct": true, "least_direct_gap_eV": 0.93, "density_g_per_cm3": 4.81, "volume_Å3_per_atom": 39.4, "magnetic_order": "none", "formation_energy_with_spin_orbit_eV_per_atom": -0.798, "band_gap_with_spin_orbit_eV": 0.77, "least_direct_gap_with_spin_orbit_eV": 0.79, "dimensions_of_bonding": 3, "is_polar": false, "nearest_neighbours_Å": {"Te–Te": 2.78, "Pa–Te": 3.06, "K–Te": 3.45}, "neighbours": {"K1": "8 Te (4 at 3.45 and 4 at 3.66 Å)", "K2": "12 Te (4 at 3.56, 4 at 4.23 and 4 at 4.35 Å)", "Pa": "8 Te (4 at 3.06 and 4 at 3.09 Å)", "Te1": "1 Te at 2.78 Å, 1 Pa at 3.06 Å and 3 K (2 at 3.56 and 1 at 3.66 Å)", "Te2": "1 Te at 2.78 Å, 1 Pa at 3.09 Å and 5 K (1 at 3.45, 2 at 4.23 and 2 at 4.35 Å)"}, "lowest_mixture_of_other_formulas": [{"formula": "KPaTe6", "space_group": "P2_1/c", "share_of_atoms": 0.533, "formation_energy_eV_per_atom": -0.756, "structure_is_by_analogy": true}, {"formula": "K2Te3", "space_group": "Pnma", "share_of_atoms": 0.333, "formation_energy_eV_per_atom": -0.858, "structure_is_from": "the Materials Project"}, {"formula": "K3PaTe4", "space_group": "P2/c", "share_of_atoms": 0.133, "formation_energy_eV_per_atom": -1.236, "structure_is_by_analogy": true}], "energy_above_that_mixture_meV_per_atom": 61}, "structure": {"cell": {"a": 9.237, "c": 11.084}, "sites": [["K", "2a", 0, 0, 0], ["K", "4d", 0, 0.5, 0.25], ["Pa", "2b", 0, 0, 0.5], ["Te", "8i", 0.1443, 0.1443, 0.2826], ["Te", "8i", 0.2364, 0.2364, 0.5084]], "relaxed_in": "r²SCAN+rVV10", "before_relaxation": {"source": "a calculated one from the Alexandria database", "space_group": "I-42m", "cell": {"a": 9.388, "c": 11.222}, "sites": [["K", "2a", 0, 0, 0], ["K", "4d", 0, 0.5, 0.25], ["Pa", "2b", 0, 0, 0.5], ["Te", "8i", 0.147, 0.147, 0.2875], ["Te", "8i", 0.2334, 0.2334, 0.5161]]}}, "notes_on_the_results": {"notes": ["No moments survive from a start with parallel spins.", "The band gap is direct, at the zone-boundary point k = (0.5, 0.5, 0). The conduction bands are as low at the zone-boundary point k = (0.5, 0.5, 0.5), to within 0.01 eV. Here k is in the reciprocal axes of the conventional cell."]}, "run_times": {"relaxation_and_ground_state": ["The learned potential PET-MAD, first guess at the structure, which DFT may not use (12 atoms): 13 s on 4 vCPUs (AMD EPYC).", "r²SCAN+rVV10 single point, 3 runs (12 atoms): from 7 s (3×3×3 k-mesh) to 23 s (128 k-points) on 4 vCPUs (AMD EPYC), summing to 44 s.", "r²SCAN+rVV10 relaxation, 2 runs (12 atoms): 7 s (5×5×5 k-mesh, 2 steps) and 26 s (75 k-points, 7 steps) on 16 vCPUs.", "r²SCAN+rVV10 single point with band energies, 2 runs (12 atoms, 75 k-points): 8 s (bands at 30 k-points) and 12 s (bands at 38 k-points) on 16 vCPUs (AMD EPYC).", "r²SCAN+rVV10+SOC single point with band energies, 2 runs (12 atoms, 3×3×3 k-mesh): 13 s (with a search for the band edges over many further k-points) and 42 s (bands at 10 k-points) on 16 vCPUs.", "Together these used 33 vCPU-minutes."]}}